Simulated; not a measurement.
{"formula": "CsB3O5", "space_group": "P2_12_12_1", "property": "piezoelectric response", "method": {"name": "r²SCAN, from the Berry phases and stresses of strained cells, the Born charges and the vibrations at Γ, at 0 K", "program": "dft", "known_error": "In our tests of r²SCAN on three crystals like wurtzite, d₃₃ was 2 to 20% from the measured one, and a soft crystal's coefficients, or those whose electrons' and atoms' parts largely cancel, can be much further off."}, "notes": ["The coefficients are the independent ones of one domain, in Voigt's notation, with x along a and y in the plane of a and b. e is for a held strain, and d for a free crystal. Both change sign in the inverted crystal.", "The remaining notes are on the crystal's structure and ground state.", "The gap in r²SCAN is typically 20 to 30% too narrow, by our tests."], "caution": "Some of these results are doubtful; see the notes after them.", "values": {"largest_longitudinal_e_C_per_m2": 0.07, "largest_longitudinal_d_pC_per_N": 1.8, "largest_shear_d_pC_per_N": 6.2, "size_of_hydrostatic_d_pC_per_N": 0.0, "largest_longitudinal_g_mV_m_per_N": 34.4, "largest_thickness_coupling_k2_percent": 0.2, "largest_shear_thickness_coupling_k2_percent": 0.9, "largest_clamped_film_e31f_C_per_m2": 0.13, "largest_harvesting_figure_GPa": 0.29, "e_C_per_m2": {"e14": 0.02, "e25": -0.09, "e36": -0.13}, "d_pC_per_N": {"d14": 0.6, "d25": -3.7, "d36": -6.2}, "elastic_constants_GPa": {"C11": 39.5, "C12": 6.1, "C13": 31.4, "C22": 101, "C23": 19.7, "C33": 29.1, "C44": 31.9, "C55": 23.6, "C66": 20.3}}, "structure": {"cell": {"a": 6.047, "b": 8.48, "c": 9.599}, "sites": [["Cs", "4a", 0.0072, 0.2359, 0.1326], ["B", "4a", 0.0306, 0.9255, 0.8038], ["B", "4a", 0.071, 0.1472, 0.6445], ["B", "4a", 0.2364, 0.6275, 0.033], ["O", "4a", 0.0447, 0.7697, 0.7745], ["O", "4a", 0.0891, 0.5619, 0.944], ["O", "4a", 0.1277, 0.4804, 0.6026], ["O", "4a", 0.1682, 0.03, 0.7387], ["O", "4a", 0.2502, 0.2159, 0.5608]], "relaxed_in": "r²SCAN", "starting_structure": "a measured one from the Crystallography Open Database"}, "ground_state": {"method": "r²SCAN", "program": "dft", "energy_above_hull_meV_per_atom": 0, "magnetic_order": "none"}, "notes_on_the_results": {"notes": ["The longitudinal e is largest in size along (x, y, z) = (0.58, 0.58, 0.58), at −0.07 C/m². Of that, +0.28 comes from the electrons with the atoms held, and −0.35 from the atoms' shifts.", "A plate's most nearly longitudinal thickness vibration has a coupling k² of up to 0.2%, with the plate's normal along (x, y, z) = (0.62, 0.46, 0.63). Along it, the static permittivity with the cell held is 5.8, and the stiffness against stretching is 61 GPa. A shear thickness vibration's k² is up to 0.9%, with the normal along (x, y, z) = (0.00, 0.72, 0.69). Its motion is along (x, y, z) = (1.00, 0.00, 0.00), with an e of 0.11 C/m² in size and a stiffness at zero field of 21.9 GPa. The static permittivity along that normal is 6.1.", "In a film that its substrate holds in the plane, the transverse coefficient e₃₁,f, which is the charge on its faces for a stretch in the plane, is up to 0.13 C/m² in size, with the film's normal along (x, y, z) = (0.23, 0.12, 0.97). With that normal, e₃₁,f is −0.13 C/m² for a stretch along (x, y, z) = (0.69, 0.68, −0.25), against +0.11 for one across that. Of the −0.13, +0.23 comes from the electrons with the atoms held, and −0.36 from the atoms' shifts. The harvesting figure e₃₁,f²/ε is up to 0.29 GPa, with the normal along (x, y, z) = (0.28, 0.13, 0.95), where the film's relative permittivity is 6.1.", "In size, the largest longitudinal d is 1.8 pC/N, along (x, y, z) = (0.58, 0.58, 0.58). The largest voltage coefficient g of a plate with electrodes on its faces, which is d over the free crystal's permittivity, both along its normal, is 34.4 mV m/N, along (x, y, z) = (0.58, 0.58, 0.56). The largest shear coefficient of any cut is 6.2 pC/N in size, with the field along c, and the shear in the plane normal to the field. The crystal isn't polar, so an equal pressure on all sides gives no polarisation.", "The electrons' and the atoms' parts largely cancel, so e and the figures that follow from it are rough."]}, "run_times": {"this_property": ["r²SCAN DFPT Γ-point phonons, permittivity and Born charges with their ground state (36 atoms, 24 k-points, further k-points of its own for the field's response): 73 s on 16 vCPUs (AMD EPYC).", "r²SCAN single point with Berry-phase polarisation (36 atoms, 36 k-points): 29 s on 4 vCPUs (Intel Xeon).", "r²SCAN single point with Berry-phase polarisation, 6 runs (36 atoms, 36 k-points): 6 to 15 s each on 16 vCPUs, summing to 54 s.", "Together these used 36 vCPU-minutes."]}}